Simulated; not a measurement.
{"formula": "Cs2NaFeCl6", "space_group": "Fm-3m", "property": "relaxed structure and ground state", "method": {"name": "PBE+U (U = 3.5 eV on Fe)", "program": "dft", "in_general": "The crystal is relaxed with density functional theory in a plane-wave PAW code, using PBE+U, with spin. That is PBE, a GGA functional, with Dudarev's U of 2.4 eV on V, 2.8 eV on Cr, 3.9 eV on Mn, 3.5 eV on Fe, 3.32 eV on Co, 6.2 eV on Ni, 4.38 eV on Mo and 6.2 eV on W. DFT starts from a learned potential's guess (PET-MAD or PET-OMat) where that lies near the starting structure, and from the starting structure too where the guess goes far. A few collinear magnetic orders are tried wherever a moment survives, and the relaxation keeps the starting symmetry unless such an order, or an order of the orbitals, lowers it. All this is at 0 K, for perfectly ordered crystals, without zero-point energy, spin–orbit coupling or long-range dispersion forces. Each U acts on the metal's d orbitals, made orthogonal to its neighbours' orbitals. The values are those that Wang et al. use (2021, Sci. Rep. 11, 15496), but we refitted V's, Cr's and Fe's to measured enthalpies, since theirs act on other orbitals and are too strong on these. With a U the d electrons can settle in several states, so the DFT code searches for the lowest within the cell. Where its orbitals have less symmetry than the crystal, the atoms are free to follow.", "caveats": ["The reference energies of O₂, F₂, Cl₂ and each metal with a U, and most values of U, were fitted to measured formation enthalpies, which may have included this crystal's."]}, "structure": {"cell": {"a": 10.54}, "sites": [["Cs", "8c", 0.25, 0.25, 0.25], ["Na", "4a", 0, 0, 0], ["Fe", "4b", 0.5, 0.5, 0.5], ["Cl", "24e", 0.2695, 0, 0]], "relaxed_in": "PBE+U (U = 3.5 eV on Fe)", "starting_structure": "a measured one from the Crystallography Open Database", "before_relaxation": {"space_group": "Fm-3m", "cell": {"a": 10.34}, "sites": [["Cs", "8c", 0.25, 0.25, 0.25], ["Na", "4a", 0, 0, 0], ["Fe", "4b", 0.5, 0.5, 0.5], ["Cl", "24e", 0.2696, 0, 0]]}}, "values": {"volume_Å3_per_atom": 29.27, "density_g_per_cm3": 3.16, "formation_energy_eV_per_atom": -1.737, "band_gap_eV": 1.81, "least_direct_gap_eV": 1.87, "magnetic_order": "antiferromagnetic", "net_spin_moment_μB_per_formula_unit": 0.0, "largest_atomic_spin_moment_μB": 4.0}, "measured": ["Measured at 300 K: a = 10.340 Å (Wei et al., Journal of Materials Chemistry C, 2017; COD 7236989). The relaxed volume is 5.9% larger. In the measured cell, the relaxed fractional coordinates put every atom within 0.01 Å of its measured place."], "notes_on_the_results": {"notes": ["Relaxed Cs₂NaFeCl₆: space group Fm-3m, 10 atoms in the primitive cell, 29.27 Å³ per atom, 3.16 g/cm³", "Neighbours: Cs has 12 Cl at 3.73 Å [CsCl₁₂ cuboctahedron]. Na has 6 Cl at 2.84 Å [NaCl₆ octahedron]. Fe has 6 Cl at 2.43 Å [FeCl₆ octahedron]. Cl has 1 Fe at 2.43 Å, 1 Na at 2.84 Å and 4 Cs at 3.73 Å.", "Formation energy: −1.737 eV per atom, from bcc Cs (space group Im-3m), bcc Na (space group Im-3m), Fe's fitted energy and Cl₂'s fitted energy.", "Magnetism: antiferromagnetic, with no net moment. Spins are opposed in 2/3 of the Fe–Fe pairs at 7.45 Å and in none at 10.54 Å. The spins form alternating (100) layers, 5.3 Å apart. The moments within atomic spheres, whose radii are about 0.4 of each atom's shortest bond and so grow with it, are Fe ±4.00, Cl ±0.10 μB.", "This is the lowest state found from four collinear starts. On the structure relaxed from parallel spins, rougher runs with fewer k-points give the states these energies in meV per Fe, by the share of Fe–Fe pairs that are opposed: this order (2/3 at 7.45 Å), −6.8; half at 7.45 Å, −5.4; parallel, 0; no moments, +2738. With the full k-points, and relaxed only where that promised a gain, this state lies 6.8 meV per Fe below parallel spins. This order promised next to none, so its structure is the one to which the parallel start relaxed. In the list, the state at +2738 is a metal.", "Occupations of the d shells' natural orbitals, out of 1 for each spin, with U = 3.5 eV on Fe: Fe, majority 1.00 × 5 and minority 0.35 × 2, 0.08 × 3.", "Band gap (PBE+U): 1.81 eV, indirect. The least direct gap is 1.87 eV. That is in the zone of the magnetic cell, which is twice as large as the crystal's primitive cell and folds its bands."]}, "run_times": {"this_calculation": ["PBE+U single point, 9 runs (spin-polarised): from 7 s (10 atoms, 3×3×3 k-mesh) to 31 s (20 atoms, 64 k-points) on 4 vCPUs, summing to 2.0 min.", "PBE+U relaxation (10 atoms, 3×3×3 k-mesh, spin-polarised, 5 steps): 13 s on 4 vCPUs (AMD EPYC).", "PBE+U single point (10 atoms, 3×3×3 k-mesh, light settings): 7 s on 4 vCPUs (Intel Xeon).", "PBE+U single point with band energies, 2 runs (20 atoms, 64 k-points, spin-polarised): 10 s (bands at 22 k-points) and 14 s (bands at 29 k-points) on 16 vCPUs (AMD EPYC).", "Together these used 16 vCPU-minutes."]}}